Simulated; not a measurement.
{"formula": "SrAl2(PO4)2F2", "space_group": "P2_12_12_1", "property": "lattice thermal conductivity", "of": {"temperature_K": 300}, "method": {"name": "the phonons' Boltzmann equation with three-phonon, four-phonon and isotope scattering, and wave-like tunnelling between branches, on forces from r²SCAN", "program": "The DFT code, phono3py 4.13 and FourPhonon 1.3, with our own scripts for the force constants", "known_error": "Our test against measurement left out runs that failed such a check."}, "notes": ["Wavevectors q are in the reciprocal axes of the conventional cell.", "The remaining notes are on the crystal's structure and ground state.", "The gap in r²SCAN is typically 20 to 30% too narrow, by our tests."], "caution": "Some of these results are doubtful; see the notes after them.", "values": {"conductivity_W_per_m_K": null}, "structure": {"cell": {"a": 4.668, "b": 12.029, "c": 12.206}, "sites": [["Sr", "4a", 0.2473, 0.0042, 0.2633], ["Al", "4a", 0.0054, 0.1439, 0.5021], ["Al", "4a", 0.2475, 0.2499, 0.1067], ["P", "4a", 0.0278, 0.5345, 0.4993], ["P", "4a", 0.2459, 0.2599, 0.7165], ["O", "4a", 0.0118, 0.8058, 0.7188], ["O", "4a", 0.0324, 0.7936, 0.2933], ["O", "4a", 0.092, 0.1055, 0.0948], ["O", "4a", 0.0983, 0.6045, 0.6026], ["O", "4a", 0.1305, 0.6424, 0.1494], ["O", "4a", 0.1506, 0.1618, 0.644], ["O", "4a", 0.2003, 0.9518, 0.9593], ["O", "4a", 0.214, 0.5262, 0.9528], ["F", "4a", 0.0165, 0.2919, 0.9937], ["F", "4a", 0.2145, 0.2632, 0.4614]], "relaxed_in": "r²SCAN", "starting_structure": "a measured one from the Crystallography Open Database"}, "ground_state": {"method": "r²SCAN", "program": "dft", "energy_above_hull_meV_per_atom": 0, "magnetic_order": "none"}, "notes_on_the_results": {"notes": ["The conductivity isn't settled, since the mesh of phonons is too coarse for it.", "The solution itself came to 2.75 W/(m K), as a mean over directions. That and the figures below may be far off, and count as no values. The force constants were fitted to the forces in 70 randomly displaced supercells, with Born charges found by perturbation theory with r²SCAN.", "By direction, the solution came to 4.33 W/(m K) along a, 1.87 along b and 2.05 along c.", "The heat capacity is 2.35 MJ/(m³ K). In displacements as large as classical thermal motion's, the cubic forces are 12% of the harmonic ones. The strongest bonds set that figure, which says little of a loosely held atom. Over all the modes, most of which carry little heat, the phonons' widths are on average 1.5% of their frequencies. Four-phonon collisions make 8% of the scattering of those that carry the heat.", "Half of the heat is carried by phonons below 89 cm⁻¹, and nine tenths below 375, in a spectrum that reaches 1184 and whose widest gap runs from 738 to 982. Half is carried by free paths of over 7.3 nm, in modes that hold 1.9% of the heat capacity. Half is carried by phonons that are faster than 2.2 km/s, and half by those that live longer than 3.0 ps. These medians follow whichever modes still carry the heat, so more scattering can raise them. Those figures are of the mean over directions. In the worst one, half of the heat is carried by modes that hold 0.48% of the heat capacity, and the carriers' velocities have a median component that way of 1.9 km/s, and their lifetimes a median of 3.7 ps. In the best, those are 2.4%, 1.7 km/s and 2.8 ps.", "By frequency, in steps of 50 cm⁻¹ from zero, the shares of the heat are 14, 41, 13, 10, 6, 3, 3, 3 and 4%, with 5% above 450. By branch, counted from the lowest at each wavevector, the first 6 carry 4, 1, 6, 6, 20 and 9%, and the other 174 together 52%.", "These are the 8 modes with the largest shares of the heat on this mesh of 63 wavevectors, each with its number of equivalent wavevectors, its frequency, speed and lifetime, and their joint share: branch 3 at q = (1/7, 0, 0), ×2, 49 cm⁻¹, 4.1 km/s, 14 ps, 4.8%; branch 5 at q = (1/7, 1/3, 0), ×4, 60 cm⁻¹, 3.9 km/s, 9.8 ps, 4.7%; branch 5 at q = (1/7, 1/3, 1/3), ×8, 72 cm⁻¹, 3.3 km/s, 6.8 ps, 4.2%; branch 5 at q = (0, 1/3, 1/3), ×4, 57 cm⁻¹, 3.9 km/s, 8.5 ps, 3.9%; branch 4 at q = (0, 0, 1/3), ×2, 40 cm⁻¹, 3.8 km/s, 15 ps, 3.9%; branch 7 at q = (0, 1/3, 0), ×2, 67 cm⁻¹, 5.1 km/s, 6.0 ps, 2.7%; branch 5 at q = (1/7, 0, 1/3), ×4, 63 cm⁻¹, 3.7 km/s, 6.0 ps, 2.7%; branch 6 at q = (1/7, 1/3, 1/3), ×8, 80 cm⁻¹, 2.8 km/s, 3.9 ps, 1.7%. The modes nearest Γ also stand for the longer waves that the mesh misses, so their shares, and those of the lowest frequencies, depend on the mesh.", "It would be 7% higher without four-phonon scattering, 1% higher with one isotope of each element, and 4% lower by relaxation times, which treat every collision as resisting the flow. Tunnelling between modes gives 27% of it, or 0.73 W/(m K), which is left out of the shares of the heat above. Our own correction for the longest sound waves, which phono3py's mesh samples poorly, gives 11% of the conductivity. In grains of 100 nm, whose walls scatter every phonon, it is 2.46 W/(m K), or 89% as much. That includes 0.73 W/(m K) of tunnelling, which was calculated again with the walls' scattering added to the modes' widths. Of the heat in those grains, tunnelling aside, half is carried below 101 cm⁻¹ and nine tenths below 389, and the lowest three branches carry 10%. With tunnelling, the conductivity within such a grain is 3.90 W/(m K) along a, 1.70 along b and 1.79 along c. Tunnelling isn't calculated again for the mean values without four-phonon scattering and with one isotope of each element, but is held at 0.73 W/(m K).", "By the fitted force constants, the lowest optical mode at Γ is 37 cm⁻¹, moving the atoms mostly along a, with 93% of its kinetic energy on Sr; and the lowest mode of the waves that double the cell, at q = (0, 0, 1/2), is 35 cm⁻¹, with 69% of its kinetic energy on Sr and 15% on O. Under 40 cm⁻¹ the fit can be off by tens of cm⁻¹, and can hide a weak instability. A mode can be low because its atoms are heavy, so these shares needn't show which atom is held most loosely.", "A separate calculation of its harmonic spectrum, by frozen waves, found no imaginary mode at its own wavevectors."]}, "run_times": {"this_property": ["Drawing of randomly displaced supercells: 9 s on 4 vCPUs (AMD EPYC).", "r²SCAN single point, 74 runs: from 6 s (180 atoms, 1 k-point) to 1.7 min (300 atoms, 4 k-points) on 16 vCPUs, summing to 37 min.", "r²SCAN DFPT permittivity and Born charges with their ground state (60 atoms, 12 k-points, further k-points of its own for the field's response): 84 s on 16 vCPUs (Intel Xeon).", "phono3py and FourPhonon, phonon Boltzmann transport with three-phonon scattering and randomly sampled four-phonon processes, after a fit of force constants to given forces (60 atoms, 63 three-phonon q-points): 23 min on 32 vCPUs (AMD EPYC).", "Together these used 23 vCPU-hours."]}}